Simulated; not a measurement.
{"formula": "Cs4RbPu3O12", "space_group": "I4/mmm", "property": "refractive index and optical absorption", "method": {"name": "r²SCAN by independent particles, moved to HSE06's gap, without excitons, local fields, phonons or spin–orbit coupling", "program": "dft", "known_error": "We have no test on magnets, and in our tests on 54 other crystals with direct gaps over 1.2 eV, it missed the refractive index measured below the gap by 3% on average."}, "notes": ["Spin–orbit coupling, which is left out, splits a partly filled f shell, and may change the gap and this spectrum markedly.", "The onsets share the error of HSE06's gap. We have no test on such magnets, and in our tests on four magnetic dioxides of actinides HSE06 missed the measured gap by 0.3 eV on average.", "Coordinates of k are in the reciprocal axes of the conventional cell.", "The remaining notes are on the crystal's structure and ground state.", "A partly filled 5f shell has several states in r²SCAN, and a calculation can end in one that is up to 0.1 eV per atom above the lowest, with another gap and another ranking of the magnetic orders. An order of the 5f electrons can distort a crystal far more here than it really does: in our tests it strained a cubic one by 3.5%.", "r²SCAN puts the filled 5f levels of plutonium too high and the empty ones too low, so the real gap may be much wider than r²SCAN's, as it was by 1.5 to 2 eV in our tests of three dioxides.", "With spin–orbit coupling a gap in r²SCAN is usually too narrow, so it needn't be nearer the real one than the gap without.", "r²SCAN can choose the wrong magnetic order, or give one to a crystal that really has none."], "caution": "Some of these results are doubtful; see the notes after them.", "values": {"refractive_index_at_long_wavelengths": 2.18, "electronic_permittivity": 4.74, "refractive_index_at_589_nm": 2.57, "refractive_index_at_589_nm_by_polarisation": {"across c": 2.35, "along c": 2.95}, "birefringence_at_long_wavelengths": 0.133, "birefringence_at_589_nm": 0.599, "abbe_number": null, "onset_of_direct_absorption_at_1_per_μm_eV": 2.21, "onset_above_band_gap_eV": 0.09, "onset_of_direct_absorption_at_10_per_μm_eV": 2.31, "direct_absorption_at_589_nm_per_μm": 0, "efficiency_of_an_ideal_solar_cell_0.5_μm_thick_by_direct_absorption_percent": 16.9}, "structure": {"cell": {"a": 8.982, "c": 8.944}, "sites": [["Cs", "8f", 0.25, 0.25, 0.25], ["Rb", "2a", 0, 0, 0], ["Pu", "2b", 0, 0, 0.5], ["Pu", "4c", 0, 0.5, 0], ["O", "4d", 0, 0.5, 0.25], ["O", "4e", 0, 0, 0.2959], ["O", "8i", 0.2987, 0, 0], ["O", "8j", 0.2607, 0.5, 0]], "relaxed_in": "r²SCAN", "starting_structure": "a calculated one from the Alexandria database"}, "ground_state": {"method": "r²SCAN", "program": "dft", "energy_above_hull_meV_per_atom": 10, "magnetic_order": "ferrimagnetic"}, "notes_on_the_results": {"notes": ["Every transition is moved up by 1.55 eV, which makes the least direct gap 2.20 eV, as in HSE06. The band gap in HSE06 is 2.12 eV, and without phonons nothing is absorbed between the two.", "The transition across r²SCAN's least direct gap, at a point near k = (0, 0, 0.25), is weak: its Kane energy 2|p|²/m is 0.02 eV, as a mean over polarisations (0.03 across c and 0.00 along c). That is summed over the 2 transitions within about 0.03 eV of the lowest. No transition at that point up to 3.0 eV higher has a mean Kane energy of 1 eV.", "The polarisations' onsets lie close together: their spread, from where one reaches 1 per μm to where all do, is 0.04 eV.", "Up to 9 eV, the mean ε₂, smoothed by 0.1 eV, has peaks of 4.6 at 2.4 eV, 3.4 at 3.6 eV, 2.8 at 5.8 eV and 2.4 at 7.3 eV.", "The mean index doesn't rise from 656 nm to 486, where it is 2.40 and 1.48, so it has no Abbe number.", "Sunlight (AM1.5G) offers 12.2 mA/cm² above the band gap of 2.12 eV, of which a film 500 nm thick on a mirror, with no reflection at its front, absorbs 10.1 by direct transitions. With only the radiative loss of a perfect absorber with that gap, a film's efficiency would be 16.9%. That is as uncertain as the absorption near the edge.", "The shift exceeds the gap that it corrects, so the strength of the absorption near the edge is uncertain. Where that absorption is strong, the index is uncertain too, even at long wavelengths. In a magnet one shift for all transitions is crude, and those within an ion's own shell, which colour many such crystals, are missing. With Pu, spin–orbit coupling could lower the edge by anything from almost nothing to about 1.2 eV, and no value from this spectrum is corrected for that. If p, d or f levels of Pu form a band edge, spin–orbit coupling mixes them, which can brighten a weak or forbidden transition, though not one that parity forbids. r²SCAN misplaces the f levels of Pu, so the transitions from or to them are unreliable.", "The order of its spins splits polarisations that the given structure makes alike, so the spread of the onsets is unsure, and the birefringence may owe something to that order.", "The remaining notes are on the crystal's structure and ground state.", "The crystal's relaxation began in space group Im-3m with 20 atoms in the primitive cell, and didn't keep that symmetry.", "The ground state's moments on plutonium are the spins alone, without the orbital moments that spin–orbit coupling brings. The real moments on plutonium, and their order, may be quite different, or they may vanish."]}, "run_times": {"this_property": ["HSE06 single point with band energies, 2 runs (20 atoms, 3×3×3 k-mesh, bands at 6 k-points, spin-polarised): 4.2 to 5.8 min each on 16 vCPUs.", "PBEsol+U single point, 2 runs (20 atoms, 2×2×2 k-mesh, spin-polarised): 28 to 34 s each on 4 vCPUs (Intel Xeon).", "PBEsol+U search for the lowest filling of the orbitals (20 atoms, 2×2×2 k-mesh, spin-polarised, light settings): 79 s on 4 vCPUs (Intel Xeon).", "r²SCAN single point with independent-particle optics, 2 runs (20 atoms, 108 k-points, spin-polarised): 68 s (1 k-point for the optics, 64 empty bands) and 5.2 min (108 empty bands, k·p interpolation between the k-points) on 16 vCPUs.", "Together these used 4.5 vCPU-hours."]}}